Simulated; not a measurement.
{"formula": "Li8Fe4O11", "space_group": "P1", "property": "refractive index and optical absorption", "method": {"name": "r²SCAN+U by independent particles, moved to HSE06's gap, without excitons, local fields, phonons or spin–orbit coupling", "program": "dft", "known_error": "We have no test on magnets, and in our tests on 54 other crystals with direct gaps over 1.2 eV, it missed the refractive index measured below the gap by 3% on average."}, "notes": ["The onsets share the error of HSE06's gap. In our tests on 44 magnetic insulators of 3d metals, HSE06 missed the measured gap, mostly an edge of absorption, by 0.7 eV on average, and was usually too wide.", "The remaining notes are on the crystal's structure and ground state.", "In our tests on oxides, the gap in r²SCAN with a U missed measured ones by 0.5 eV on average, and was about as often too wide as too narrow.", "r²SCAN+U can choose the wrong magnetic order, or give one to a crystal that really has none."], "caution": "Some of these results are doubtful; see the notes after them.", "structure": {"cell": {"a": 5.025, "b": 5.068, "c": 8.807, "alpha": 74, "beta": 83.59, "gamma": 79.1}, "sites": [["Li", "1a", 0, 0, 0], ["Li", "1a", -0.0016, 0.546, 0.3997], ["Li", "1a", 0.0202, 0.2705, 0.7124], ["Li", "1a", 0.2592, 0.0151, 0.4783], ["Li", "1a", 0.4795, 0.4395, 0.5397], ["Li", "1a", 0.5016, 0.1058, 0.8756], ["Li", "1a", 0.5608, 0.7611, 0.2045], ["Li", "1a", 0.7622, 0.5365, 0.9595], ["Fe", "1a", 0.2564, 0.6896, 0.7878], ["Fe", "1a", 0.2669, 0.4096, 0.116], ["Fe", "1a", 0.7248, 0.1902, 0.2998], ["Fe", "1a", 0.7605, 0.8436, 0.6254], ["O", "1a", 0.1206, 0.6369, 0.5892], ["O", "1a", 0.1527, 0.3517, 0.9189], ["O", "1a", 0.3634, 0.753, 0.0107], ["O", "1a", 0.3688, 0.393, 0.331], ["O", "1a", 0.3806, 0.0222, 0.6798], ["O", "1a", 0.603, 0.5033, 0.7495], ["O", "1a", 0.6319, 0.1467, 0.1091], ["O", "1a", 0.6515, 0.8381, 0.4064], ["O", "1a", 0.8578, 0.2028, 0.4844], ["O", "1a", 0.8892, 0.4893, 0.1878], ["O", "1a", 0.9062, 0.8935, 0.8208]], "relaxed_in": "r²SCAN+U (U = 2.5 eV on Fe)", "starting_structure": "a calculated one from the Open Quantum Materials Database"}, "values": {"refractive_index_at_long_wavelengths": 2.16, "electronic_permittivity": 4.66, "refractive_index_at_589_nm": 2.42, "refractive_index_at_589_nm_by_polarisation": {"at 21° from c": 2.26, "at 16° from a": 2.43, "at 38° from b": 2.57}, "birefringence_at_long_wavelengths": 0.184, "birefringence_at_589_nm": 0.314, "abbe_number": null, "onset_of_direct_absorption_at_1_per_μm_eV": 2.2, "onset_above_band_gap_eV": 0.03, "onset_of_direct_absorption_at_10_per_μm_eV": 3.26, "direct_absorption_at_589_nm_per_μm": 0, "efficiency_of_an_ideal_solar_cell_0.5_μm_thick_by_direct_absorption_percent": 17.6}, "ground_state": {"method": "r²SCAN+U", "program": "dft", "energy_above_hull_meV_per_atom": 31, "magnetic_order": "antiferromagnetic"}, "notes_on_the_results": {"notes": ["Every transition is moved up by 1.18 eV, which makes the least direct gap 2.20 eV, as in HSE06. The band gap in HSE06 is 2.17 eV, and without phonons nothing is absorbed between the two. The calculated cell, of 46 atoms, is nearly 4 copies of a smaller one, whose bands it folds together, so the least direct gap here may be an indirect gap of that smaller cell.", "The transition across r²SCAN+U's least direct gap is weak: its Kane energy 2|p|²/m is 0.03 eV, as a mean over polarisations. No transition at that point up to 3.0 eV higher has a mean Kane energy of 1 eV.", "The polarisations' onsets lie close together: their spread, from where one reaches 1 per μm to where all do, is 0.02 eV.", "Up to 9 eV, the mean ε₂, smoothed by 0.1 eV, has peaks of 0.93 at 2.3 eV, 3.5 at 3.5 eV and 5.0 at 5.5 eV.", "The mean index rises by 0.0232 from 656 to 486 nm, for an Abbe number of 61.5, which doesn't count, since the crystal absorbs at or near those wavelengths.", "Sunlight (AM1.5G) offers 11.1 mA/cm² above the band gap of 2.17 eV, of which a film 500 nm thick on a mirror, with no reflection at its front, absorbs 10.2. With only the radiative loss of a perfect absorber with that gap, a film's efficiency would be 17.6%. That is as uncertain as the absorption near the edge.", "The shift exceeds the gap that it corrects, so the strength of the absorption near the edge is uncertain. Where that absorption is strong, the index is uncertain too, even at long wavelengths. In a magnet one shift for all transitions is crude, and those within an ion's own shell, which colour many such crystals, are missing."]}, "run_times": {"this_property": ["HSE06 single point with band energies (46 atoms, 16 k-points, bands at 6 k-points, spin-polarised): 4.5 min on 16 vCPUs (Intel Xeon).", "r²SCAN+U single point with independent-particle optics (46 atoms, 112 k-points, 56-point k-mesh for the optics, 301 bands, k·p interpolation between the k-points, spin-polarised): 5.2 min on 16 vCPUs (Intel Xeon).", "r²SCAN+U single point with independent-particle optics (46 atoms, 112 k-points, 1 k-point for the optics, 95 empty bands, spin-polarised): 7.1 min on 16 vCPUs (Intel Xeon).", "Together these used 4.5 vCPU-hours."]}}